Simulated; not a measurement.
{"formula": "GdCu2ScO4", "space_group": "P-3m1", "property": "refractive index and optical absorption", "method": {"name": "r²SCAN by independent particles, moved to HSE06's gap, without excitons, local fields, phonons or spin–orbit coupling", "program": "dft", "known_error": "We have no test on magnets, and in our tests on 54 other crystals with direct gaps over 1.2 eV, it missed the refractive index measured below the gap by 3% on average."}, "notes": ["In a magnet one shift for all transitions is crude, and those within an ion's own shell, which colour many such crystals, are missing. r²SCAN misplaces the f levels of Gd, so the transitions from or to them are unreliable.", "The onsets share the error of HSE06's gap. In our tests on 80 compounds of Cu or Ag, HSE06 missed the measured gap by 0.35 eV on average, and was usually too narrow.", "The remaining notes are on the crystal's structure and ground state.", "r²SCAN binds monovalent Cu in oxides too weakly against divalent Cu and the metal, by about 0.1 eV for each Cu atom in our test against measurement. So it makes Cu₂O unstable against CuO and Cu, though the real one is stable.", "The gap in r²SCAN is typically 20 to 30% too narrow, by our tests.", "r²SCAN can choose the wrong magnetic order, or give one to a crystal that really has none."], "caution": "Some of these results are doubtful; see the notes after them.", "values": {"refractive_index_at_long_wavelengths": 2.15, "electronic_permittivity": 4.63, "refractive_index_at_589_nm": 2.25, "refractive_index_at_589_nm_by_polarisation": {"across c": 2.31, "along c": 2.13}, "birefringence_at_long_wavelengths": 0.141, "birefringence_at_589_nm": 0.181, "abbe_number": 15, "onset_of_direct_absorption_at_1_per_μm_eV": 3.78, "onset_above_band_gap_eV": 0.09, "onset_of_direct_absorption_at_10_per_μm_eV": 3.82, "direct_absorption_at_589_nm_per_μm": 0, "efficiency_of_an_ideal_solar_cell_0.5_μm_thick_by_direct_absorption_percent": 0.3}, "structure": {"cell": {"a": 3.42, "c": 11.366}, "sites": [["Gd", "1a", 0, 0, 0], ["Cu", "2d", "1/3", "2/3", 0.2589], ["Sc", "1b", 0, 0, 0.5], ["O", "2d", "1/3", "2/3", 0.0994], ["O", "2d", "1/3", "2/3", 0.418]], "relaxed_in": "r²SCAN", "starting_structure": "a calculated one from the Open Quantum Materials Database"}, "ground_state": {"method": "r²SCAN", "program": "dft", "energy_above_hull_meV_per_atom": 85, "magnetic_order": "antiferromagnetic"}, "notes_on_the_results": {"notes": ["Every transition is moved up by 1.12 eV, which makes the least direct gap 3.78 eV, as in HSE06. The band gap in HSE06 is 3.70 eV, and without phonons nothing is absorbed between the two.", "The transition across r²SCAN's least direct gap is allowed: its Kane energy 2|p|²/m is 1.76 eV, as a mean over polarisations (2.6 across c and 0.07 along c). Another strong transition lies only 0.14 eV higher, and isn't counted.", "The polarisations' onsets lie close together: their spread, from where one reaches 1 per μm to where all do, is 0.06 eV.", "Up to 11 eV, the mean ε₂, smoothed by 0.1 eV, has peaks of 4.9 at 4.0 eV, 6.4 at 4.8 eV, 5.2 at 7.6 eV and 3.8 at 10.3 eV.", "The order of its spins splits polarisations that the given structure makes alike, so the spread of the onsets is unsure, and the birefringence may owe something to that order."]}, "run_times": {"this_property": ["HSE06 single point with band energies (16 atoms, 36 k-points, bands at 3 k-points, spin-polarised): 30 s on 16 vCPUs (AMD EPYC).", "r²SCAN single point with independent-particle optics (16 atoms, 288 k-points, 175 bands, k·p interpolation between the k-points, spin-polarised): 2.2 min on 16 vCPUs (Intel Xeon).", "r²SCAN single point with independent-particle optics (16 atoms, 288 k-points, 1 k-point for the optics, 60 empty bands, spin-polarised): 2.6 min on 16 vCPUs (Intel Xeon).", "Together these used 85 vCPU-minutes."]}}